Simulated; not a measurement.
{"formula": "Tl2LaYS4", "space_group": "P2/m", "property": "electric field gradients and quadrupole couplings", "method": {"name": "r²SCAN+rVV10", "program": "dft", "known_error": "In our tests on 74 crystals, 83 quadrupole couplings of various elements lay typically 10% from the measured ones, and within 25% four times in five, though small ones can be far off."}, "notes": ["The gradients are for atoms at rest. Vzz is the tensor's principal value of largest size. A coupling is the size of eQVzz/h, for the isotope's tabulated quadrupole moment Q (Stone, IAEA, INDC(NDS)-0833, 2021). A site's number counts its element's sites in the structure's order.", "Spin–orbit coupling is left out, which can move the gradients at and beside Tl. In our tests it moved some heavy elements' by next to nothing, and Bi's in Bi₂Se₃ by over half.", "We haven't compared a gradient at Tl1 and Tl2 with measurement, so the known error doesn't cover it.", "The remaining notes are on the crystal's structure and ground state.", "The gap in r²SCAN+rVV10 is typically 20 to 30% too narrow, by our tests.", "With spin–orbit coupling a gap in r²SCAN+rVV10 is usually too narrow, so it needn't be nearer the real one than the gap without."], "structure": {"cell": {"a": 7.15, "b": 4.121, "c": 7.783, "beta": 107.75}, "sites": [["Tl", "1a", 0, 0, 0], ["Tl", "1e", 0.5, 0.5, 0], ["La", "1f", 0, 0.5, 0.5], ["Y", "1g", 0.5, 0, 0.5], ["S", "2m", 0.2476, 0, 0.7063], ["S", "2n", 0.2771, 0.5, 0.298]], "relaxed_in": "r²SCAN+rVV10", "starting_structure": "a calculated one from the Alexandria database"}, "values": {"sites": {"Tl1": {"Vzz_1e21_V_per_m2": -5.95, "asymmetry": 0.06}, "Tl2": {"Vzz_1e21_V_per_m2": -7.1, "asymmetry": 0.03}, "La": {"Vzz_1e21_V_per_m2": 5.94, "asymmetry": 0.47, "Vzz_axis": "at 63° to its shortest bond (to S)", "isotope": "139La", "quadrupole_coupling_size_MHz": 29.6, "highest_NQR_line_MHz": 6.2}, "Y": {"Vzz_1e21_V_per_m2": 2.22, "asymmetry": 0.04}, "S1": {"Vzz_1e21_V_per_m2": 1.72, "asymmetry": 0.78, "isotope": "33S", "quadrupole_coupling_size_MHz": 2.89, "highest_NQR_line_MHz": 1.58}, "S2": {"Vzz_1e21_V_per_m2": -1.52, "asymmetry": 0.29, "isotope": "33S", "quadrupole_coupling_size_MHz": 2.55, "highest_NQR_line_MHz": 1.29}}}, "ground_state": {"method": "r²SCAN+rVV10", "program": "dft", "energy_above_hull_meV_per_atom": 17, "magnetic_order": "none"}, "run_times": {"this_property": ["r²SCAN+rVV10 single point with electric field gradients (8 atoms, 168 k-points): 9 s on 4 vCPUs (AMD EPYC)."]}}